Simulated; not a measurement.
{"formula": "C5H9N3O", "space_group": "P2_1/c", "property": "electric field gradients and quadrupole couplings", "method": {"name": "r²SCAN+rVV10", "program": "dft", "known_error": "In our tests on 74 crystals, 83 quadrupole couplings of various elements lay typically 10% from the measured ones, and within 25% four times in five, though small ones can be far off."}, "notes": ["The gradients are for atoms at rest. Vzz is the tensor's principal value of largest size. A coupling is the size of eQVzz/h, for the isotope's tabulated quadrupole moment Q (Stone, IAEA, INDC(NDS)-0833, 2021). A site's number counts its element's sites in the structure's order.", "Our tests had no ²H, and no ¹⁴N in a molecule. Where water or a CH₃, NH₃ or NH₄ group turns, a measured coupling is an average, and can be far smaller.", "The remaining notes are on the crystal's structure and ground state.", "In a crystal of molecules, the gap in r²SCAN+rVV10 was typically 35 to 45% narrower than by G₀W₀ in our tests."], "caution": "Some of these results are doubtful; see the notes after them.", "values": {"sites": {"C1": {"Vzz_1e21_V_per_m2": -0.75, "asymmetry": 0.57}, "C2": {"Vzz_1e21_V_per_m2": -2.0, "asymmetry": 0.98}, "C3": {"Vzz_1e21_V_per_m2": -2.04, "asymmetry": 0.18}, "C4": {"Vzz_1e21_V_per_m2": 3.32, "asymmetry": 0.15}, "C5": {"Vzz_1e21_V_per_m2": 3.35, "asymmetry": 0.26}, "H1": {"Vzz_1e21_V_per_m2": 2.86, "asymmetry": 0.07, "isotope": "2H", "quadrupole_coupling_size_MHz": 0.198, "highest_NQR_line_MHz": 0.152}, "H2": {"Vzz_1e21_V_per_m2": 2.87, "asymmetry": 0.09, "isotope": "2H", "quadrupole_coupling_size_MHz": 0.198, "highest_NQR_line_MHz": 0.153}, "H3": {"Vzz_1e21_V_per_m2": 3.52, "asymmetry": 0.15, "isotope": "2H", "quadrupole_coupling_size_MHz": 0.244, "highest_NQR_line_MHz": 0.192}, "H4": {"Vzz_1e21_V_per_m2": 3.55, "asymmetry": 0.14, "isotope": "2H", "quadrupole_coupling_size_MHz": 0.245, "highest_NQR_line_MHz": 0.192}, "H5": {"Vzz_1e21_V_per_m2": 2.6, "asymmetry": 0.06, "isotope": "2H", "quadrupole_coupling_size_MHz": 0.179, "highest_NQR_line_MHz": 0.137}, "H6": {"Vzz_1e21_V_per_m2": 2.9, "asymmetry": 0.18, "isotope": "2H", "quadrupole_coupling_size_MHz": 0.2, "highest_NQR_line_MHz": 0.159}, "H7": {"Vzz_1e21_V_per_m2": 2.68, "asymmetry": 0.07, "isotope": "2H", "quadrupole_coupling_size_MHz": 0.185, "highest_NQR_line_MHz": 0.142}, "H8": {"Vzz_1e21_V_per_m2": 2.72, "asymmetry": 0.06, "isotope": "2H", "quadrupole_coupling_size_MHz": 0.188, "highest_NQR_line_MHz": 0.143}, "H9": {"Vzz_1e21_V_per_m2": 2.65, "asymmetry": 0.07, "isotope": "2H", "quadrupole_coupling_size_MHz": 0.183, "highest_NQR_line_MHz": 0.141}, "O": {"Vzz_1e21_V_per_m2": -15.9, "asymmetry": 0.99, "isotope": "17O", "quadrupole_coupling_size_MHz": 9.82, "highest_NQR_line_MHz": 2.6}, "N1": {"Vzz_1e21_V_per_m2": 8.6, "asymmetry": 0.63, "Vzz_axis": "at 57° to its shortest bond (to C)", "isotope": "14N", "quadrupole_coupling_size_MHz": 4.25, "highest_NQR_line_MHz": 3.85}, "N2": {"Vzz_1e21_V_per_m2": -8.81, "asymmetry": 0.32, "Vzz_axis": "at 72° to the line to its nearest atom, an H", "isotope": "14N", "quadrupole_coupling_size_MHz": 4.35, "highest_NQR_line_MHz": 3.62}, "N3": {"Vzz_1e21_V_per_m2": -8.15, "asymmetry": 0.41, "Vzz_axis": "at 87° to its shortest bond (to C)", "isotope": "14N", "quadrupole_coupling_size_MHz": 4.03, "highest_NQR_line_MHz": 3.44}}}, "structure": {"cell": {"a": 8.757, "b": 5.334, "c": 14.185, "beta": 120.55}, "sites": [["C", "4e", 0.051, 0.0985, 0.1601], ["C", "4e", 0.0743, 0.2383, 0.591], ["C", "4e", 0.1762, 0.1765, 0.2654], ["C", "4e", 0.3966, 0.5267, 0.3417], ["C", "4e", 0.4183, 0.5742, 0.6172], ["H", "4e", 0.0043, 0.2355, 0.5026], ["H", "4e", 0.0374, 0.0599, 0.8619], ["H", "4e", 0.1449, 0.5581, 0.8652], ["H", "4e", 0.3442, 0.0769, 0.4219], ["H", "4e", 0.3233, 0.0486, 0.0513], ["H", "4e", 0.3296, 0.5826, 0.1001], ["H", "4e", 0.3669, 0.5304, 0.4078], ["H", "4e", 0.3858, 0.7181, 0.3118], ["H", "4e", 0.3873, 0.5661, 0.683], ["O", "4e", 0.4068, 0.6761, 0.0799], ["N", "4e", 0.2013, 0.0702, 0.647], ["N", "4e", 0.2131, 0.0973, 0.3671], ["N", "4e", 0.2608, 0.123, 0.7543]], "relaxed_in": "r²SCAN+rVV10", "starting_structure": "a measured one from the Crystallography Open Database"}, "ground_state": {"method": "r²SCAN+rVV10", "program": "dft", "energy_above_hull_meV_per_atom": 201, "magnetic_order": "none"}, "notes_on_the_results": {"notes": ["By Löwdin's projections, N1's p orbital along the axis of Vzz holds 0.99 electrons, and the two across it 1.42 each on average; N2's p orbital along the axis of Vzz holds 1.72 electrons, and the two across it 1.26 each on average; N3's p orbital along the axis of Vzz holds 1.52 electrons, and the two across it 1.13 each on average. These counts move charge from anions to cations, so they compare only between sites with like neighbours, and to about 0.03 electron. In our tests such counts followed large changes of a gradient, but not always those of about 10%.", "Where the asymmetry is near 1, Vzz's sign and axis say little.", "The remaining notes are on the crystal's structure and ground state.", "Its volume ends 8% smaller than in the measured structure from which it began. The calculation leaves out thermal and zero-point expansion.", "Another structure of this formula, in space group P2_1/c too, made of separate C₅H₉ON₃ molecules whose atoms are bonded differently, lies 10 meV per atom below the crystal."]}, "run_times": {"this_property": ["r²SCAN+rVV10 single point with electric field gradients (72 atoms, 72 k-points): 20 s on 16 vCPUs (AMD EPYC).", "r²SCAN+rVV10 single point (72 atoms, 72 k-points): 29 s on 16 vCPUs (AMD EPYC).", "Together these used 13 vCPU-minutes."]}}